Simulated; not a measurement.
{"formula": "Mg2VN3", "space_group": "C2/c", "property": "surface energy and band edges", "of": {"face": "(2 0 -1)", "termination": "Mg2VN3, with Mg2VN3 at 2.14 Å beneath it as cut"}, "method": {"name": "r²SCAN on a slab, with HSE06 for the band edges that are marked so", "program": "dft", "known_error": "In our tests on ten faces, ionisation energies were on average 0.4 eV off in HSE06 and 0.8 in r²SCAN, and up to 1.1 and 1.7 too low (MgO), and seven faces' affinities 0.3 and 0.4 eV off on average, and up to 0.9 and 1.2; the surface energy is untested."}, "notes": ["The cut breaks 12.8 Mg–N (2.15 to 2.18 Å) and 6.4 V–N (2.10 Å) bonds per nm², for the two new faces together.", "The slab is bare and stoichiometric. A learned potential (PET-OMat) chose its cut and starting positions, from which r²SCAN relaxed it, with its middle held. A reconstruction may have been missed."], "caution": "Some of these results are doubtful; see the notes after them.", "structure": {"cell": {"a": 9.304, "b": 5.967, "c": 5.461, "beta": 118.22}, "sites": [["Mg", "8f", 0.1669, 0.0834, 0.0819], ["V", "4e", 0, 0.4157, 0.25], ["N", "4e", 0, 0.117, 0.25], ["N", "8f", 0.1505, 0.4347, 0.0602]], "relaxed_in": "r²SCAN", "starting_structure": "a guess, made by putting other elements into another crystal's structure, and relaxing or resizing it with learned potentials", "slab": {"atoms": 60, "thickness_A": 21.4, "surface_cell": {"a": 5.97, "b": 6.03, "gamma": 119.7}}}, "values": {"surface_energy_J_per_m2": 0.7, "ionisation_energy_eV": 4.49, "electron_affinity_eV": 3.77, "ionisation_energy_hse06_eV": 4.82, "electron_affinity_hse06_eV": 3.43, "gap_at_face_eV": 0.72, "tensile_surface_stress_averaged_over_directions_N_per_m": 2.4, "outer_atoms_move_out_from_slab_middle_A": {"N": 0.02, "Mg": 0.05, "V": -0.23}}, "ground_state": {"method": "r²SCAN", "program": "dft", "energy_above_hull_meV_per_atom": 21, "magnetic_order": "none"}, "notes_on_the_results": {"notes": ["Relaxed in a learned potential, the crystal itself gains a little by distorting, which may have lowered this surface energy by up to 0.06 J/m².", "The remaining notes are on the crystal's structure and ground state.", "The crystal lies 21 meV per atom above another structure of this formula, one from the Materials Project in space group Cmc2_1.", "At its size, the gap in r²SCAN is typically 20 to 40% too narrow, by our tests, and can be under half the real one."]}, "run_times": {"this_property": ["The learned potential PET-OMat, first guess at the structure, which DFT may not use (12 atoms): 11 s on 4 vCPUs (AMD EPYC).", "The learned potential PET-OMat, screening and relaxations of candidate slabs, 3 runs (at most 128 atoms): from 78 s (1 face) to 4.4 min (14 faces) on 16 vCPUs, summing to 7.9 min.", "r²SCAN relaxation in a fixed cell, 6 runs (cell with vacuum): from 21 s (36 atoms, 16 k-points, 4 steps) to 67 s (60 atoms, 20 k-points, 8 steps) on 16 vCPUs (Intel Xeon), summing to 4.6 min.", "r²SCAN single point, 7 runs (cell with vacuum): from 13 s (48 atoms, 6 k-points) to 49 s (36 atoms, 36 k-points) on 16 vCPUs, summing to 3.7 min.", "r²SCAN single point, 5 runs: from 23 s (12 atoms, 200 k-points) to 36 s (36 atoms, 9 k-points, cell with vacuum) on 4 vCPUs (Intel Xeon), summing to 2.4 min.", "r²SCAN single point with band energies, 3 runs (cell with vacuum): from 47 s (60 atoms, 36 k-points, bands at 38 k-points) to 2.1 min (60 atoms, 25 k-points, bands at 29 k-points) on 16 vCPUs, summing to 4.5 min.", "r²SCAN single point with band energies, 2 runs (12 atoms, bands at 1 k-point): 13 s (5×5×5 k-mesh) and 14 s (150 k-points) on 4 vCPUs (Intel Xeon).", "HSE06 single point with band energies (12 atoms, 5×5×5 k-mesh, bands at 1 k-point): 22 s on 16 vCPUs (Intel Xeon).", "HSE06 single point, 3 runs (cell with vacuum): from 27 s (36 atoms, 9 k-points) to 2.2 min (48 atoms, 6 k-points) on 16 vCPUs (Intel Xeon), summing to 3.5 min.", "Together these used 6.7 vCPU-hours.", "These runs were for 3 cuts of its faces together."]}}